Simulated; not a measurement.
{"formula": "Cd2GeP4", "space_group": "Pnma", "property": "point defect", "of": {"defect": "Cd vacancy"}, "method": {"name": "HSE06 supercell at one k-point, with the atoms held where r²SCAN left them after a search in PBEsol, and corrected for its size", "program": "VASP 6.6.1, with our DFT code for the band gap and the permittivities, and pydefect 0.10.1 for the correction"}, "notes": ["Charges from +2 to −2 were calculated, in a supercell of 56 atoms whose images lie 10.0 Å apart. There, at one mean-value k-point, away from Γ, VASP relaxed eleven defect structures with PBEsol, and then, with r²SCAN, the best at each charge that the defect held. A relaxation stops, often at its first step in the second functional, once it is predicted to gain under 4 meV more in the first or 8 meV in the second, and that gain is counted. One that runs out of steps may have up to 50 meV left. The size correction (after Kumagai and Oba) uses a static permittivity of 13.5 to 15.4 by axis.", "A shallow level's depth isn't the hybrid's own, since the model takes its mass and permittivity from the study in r²SCAN."], "caution": "Some of these results are doubtful; see the notes after them.", "values": {"host_band_gap_eV": 1.26, "stable_charges": [0, -1, -2], "further_charges_may_be_stable": true, "transition_levels": [{"charges": "0/-1", "above_valence_band_eV": 0.04, "below_conduction_band_eV": 1.22, "kind": "shallow acceptor"}, {"charges": "-1/-2", "above_valence_band_eV": 0.16, "below_conduction_band_eV": 1.1, "kind": "shallow acceptor"}]}, "structure": {"cell": {"a": 7.056, "b": 7.043, "c": 12.35}, "sites": [["Cd", "8d", 0.0914, 0.0185, 0.1331], ["Ge", "4c", 0.418, 0.25, 0.9206], ["P", "4c", 0.0959, 0.25, 0.4168], ["P", "4c", 0.0992, 0.25, 0.9621], ["P", "8d", 0.0433, 0.5151, 0.6708]], "relaxed_in": "r²SCAN", "starting_structure": "a guess, made by putting other elements into another crystal's structure, and relaxing or resizing it with learned potentials"}, "ground_state": {"method": "r²SCAN", "program": "our DFT code", "energy_above_hull_meV_per_atom": 31, "magnetic_order": "none"}, "notes_on_the_results": {"notes": ["VASP then ran HSE06 on two of the defect's structures and on the perfect cell, with the atoms held. Those are the states that were stable in r²SCAN or might become so, and the hybrid hasn't tested any other charge. The valence-band top is the perfect cell's highest level, moved by r²SCAN's step from its k-point to the true top, and the gap of 1.3 eV is HSE06's by our DFT code.", "As the Fermi level rises through the gap, the defect's charge goes from 0 to −1, then −2. (0/−1) is shallow: no deeper state of its hole was found, and a hydrogen-like model with a calculated band mass of 0.62 free-electron masses binds it by roughly 0.04 eV. (−1/−2) is shallow: no deeper state of its hole was found, and a hydrogen-like model with a calculated band mass of 0.62 free-electron masses binds it by roughly 0.16 eV. No positive state was found to be stable in the gap.", "Counting from the valence-band top, the study from r²SCAN's energies, in the same gap, has (0/−1) shallow, about 0.04 eV from the valence-band top by a hydrogen-like model; (−1/−2) shallow, about 0.16 eV from the valence-band top by a hydrogen-like model.", "At a charge of −2, its 4 nearest P (at first 2.60 to 2.67 Å away) move by up to 0.1 Å outwards and 0.2 Å inwards.", "In HSE06 some of the charge is in a band at a charge of −1, so that state is left out.", "These further numbers aren't settled. A state at a charge of −1 isn't counted, since some of the charge is in a band. If it is counted, then by HSE06's own states, at −1 and −2, (−1/−2) lies 0.39 eV above the valence-band top. The energy of so spread a hole depends on the cell. At its one k-point, the perfect crystal's highest filled level lies 0.11 eV below the valence-band top, and the hole gains up to 0.11 eV by exchange with itself.", "The study in r²SCAN has these doubts, which the hybrid hasn't tested. Two or more of the vacancy's holes can bond the anions around it in many ways, and the search began from few of those. In our tests on cations' vacancies a wider one lowered some states by over 1 eV, and changed the stable charges of 25 of 38, mostly by adding a positive one low in the gap. So at the charges that hold that many holes the energy may be too high, and a stable charge or a level may be missing or wrong.", "The remaining notes are on the crystal's structure and ground state.", "At its size, the gap in r²SCAN is typically 20 to 40% too narrow, by our tests, and can be under half the real one."], "on_the_method": {"known_error": "This sort of defect wasn't checked systematically, but donors' levels deeper than 0.1 eV were 0.3 eV from measured ones on average, and anion vacancies' 0.5 eV."}}, "run_times": {"this_property": ["Our DFT code, r²SCAN single point (28 atoms, 18 k-points): 19 s on 4 vCPUs (AMD EPYC).", "Our DFT code, HSE06 single point with band energies (28 atoms, 24 k-points, bands at 6 k-points): 4.4 min on 32 vCPUs (AMD EPYC).", "Our DFT code, r²SCAN single point with band energies (28 atoms, 32 k-points, bands at 4 k-points): 36 s on 4 vCPUs (AMD EPYC).", "Our DFT code, r²SCAN DFPT Γ-point phonons, permittivity and Born charges with their ground state (28 atoms, 48 k-points, 320-point k-mesh for the density and further k-points of its own for the field's response): 7.6 min on 16 vCPUs (AMD EPYC).", "pydefect, finite-size charge corrections, 11 runs: 2 to 5 s each on 4 vCPUs (Intel Xeon), summing to 25 s.", "Its runs, timed or not, include those on the perfect crystal, and the semilocal search for the defect's structures."]}}